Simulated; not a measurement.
{"molecule": "CoCp(C2Me2)", "what": "How (2-butyne)(cyclopentadienyl)cobalt ionises, takes up an electron and breaks into ions, in the gas", "formula": "C9H11Co", "ligands": {"Cp": "cyclopentadienyl", "C2Me2": "2-butyne"}, "about": "Each species is calculated as one molecule in vacuum, in its lowest form found. Molecules are chosen to fill series, and some have never been made.", "series": ["The ions of MCp(C2Me2), in the gas", "The ions of CoCpL (L neutral), in the gas", "Ions by the loss of Cp from MCp(C2Me2), in the gas", "Ions by the loss of Cp from CoCpL (L neutral), in the gas", "Ions by the loss of C2Me2 from MCp(C2Me2), in the gas", "Ions by the loss of L from CoCpL (L neutral), in the gas"], "method": {"program": "PySCF 2.15.1, with density fitting. Our own code converges most of its orbitals, by direct minimisation, moves the atoms, and does some of its sums in a faster order.", "structures": "Relaxed in ωB97X-D3(BJ) and def2-TZVP (def2-SVP on C and H past 12 atoms), with core potentials beyond Kr, and with diffuse s and p functions for an anion. Differences of its forces gave the harmonic vibrations. Hirshfeld's charges and spins rest on spherical, spin-restricted Hartree–Fock atoms in their ground configurations, with fractional fillings.", "search": "A neutral's shapes, conformers and spins were searched with the learned potential OrbMol-v2, and then with DFT. Each ion was relaxed in its likely spins, first in def2-SVP, from the neutral's structure, from forms that the potential proposed and, with up to 8 atoms, from stretched and bent ones. It's the lowest form that any start reached, even if its bonds changed. Other isomers weren't searched for, and may lie lower.", "energies": "Differences of single points on those structures, with all electrons and scalar relativity (X2C), in x2c-TZVPPall with diffuse s, p and d functions (on H, x2c-TZVPall with a diffuse s). Each electronic state is the lowest found in ωB97X-D3(BJ), and the other methods start from it. Open shells are unrestricted, and so is a singlet where that was found to lower it. The main method is ωB97M-V, whose VV10 term is added after convergence, and B2GP-PLYP is a double hybrid. Each species has the spin that is lowest in ωB97M-V, unless all three other functionals put another lower. PBE0, and r²SCAN more so, tend to spread a hole or an extra electron too widely, which makes such ions too stable. An anion counts only if it holds its electron, in ωB97M-V and at its own structure, since the energy of one that doesn't depends on the basis.", "shared_terms": "Every method's value includes the same spin–orbit shift, from two-component X2C with Boettger's screening, in a split-valence basis, with 30% exact and 70% non-collinear Slater exchange, whose spin part is scaled where a transition metal's spin would otherwise change. In tests that scaling itself lowered a state by up to 0.14 eV (2% of an ionisation energy), and which states had it isn't recorded. The shift can also miss much of a degenerate level's lowering, which matters most in small radicals of heavy metals. Adiabatic values and thresholds are for 0 K, with the same unscaled zero-point energies. Vertical ones have none. An affinity is positive where the anion lies below the neutral.", "neutrals_whose_search_was_refined_in_PBE0-D3(BJ)_in_dft": ["CoCp(C2Me2)", "Cp", "CoCp", "MeC≡CMe"]}, "checks_against_measurements": ["On 24 measured vertical ionisation energies of transition metals' compounds (d⁰ and d¹⁰ halides and oxides, metallocenes and two carbonyls), ωB97M-V is off by a mean of 0.22 eV (2.3%), which passes the limit of 5% that was set beforehand, as do its trends. It had no case like this one, so this counts as unchecked.", "On 23 measured adiabatic ionisation energies of transition metals' compounds (small oxides, carbonyls, Cp compounds and three monofluorides), ωB97M-V is off by a mean of 0.22 eV (2.9%), which passes the limit of 5% that was set beforehand, as do its trends. It had no case like this one, so this counts as unchecked.", "On 36 measured adiabatic electron affinities of transition metals' compounds (mostly oxides and carbonyls, with only two halides), ωB97M-V is off by a mean of 0.20 eV (9.8%), which passes the limit of 12% that was set beforehand, as do its trends. It had no case like this one, so this counts as unchecked.", "On 14 measured vertical detachment energies (two thirds of them of metal halides' closed-shell anions), ωB97M-V is off by a mean of 0.13 eV (2.7%), but that is too few to judge. It gave no value for 1 more. Its mean signed error is -2.0%, and its largest is 0.22 eV. Its differences between related molecules are 17% off, and 5 of the 5 that are clearly not zero have the right sign. The other methods' mean errors are PBE0-D3(BJ) 11.1% on 14, r²SCAN-D4 15.0% on 14, B2GP-PLYP-D3(BJ) 5.4% on 14, CCSD(T) 1.2% on 14.", "On 16 measured thresholds of dissociative ionisation (of halomethanes, three hydrides and three carbonyls), ωB97M-V is off by a mean of 0.25 eV (2.1%), which passes the limit of 3% that was set beforehand, as do its trends. It had no case like this one, so this counts as unchecked.", "Vertical affinities and the other thresholds have no check of their own."], "check_of_the_search": "120 of these molecules, of up to 25 atoms, were drawn at random and calculated again from other starts, with twice the search. Of 63 main-group ones, 59 kept their ionisation energies and adiabatic affinity within 0.05 eV (about 0.5% of an ionisation energy), and in 1 a value changed by over 0.2 eV or only one search found the ion. Of 57 with a transition metal, 54 kept their ionisation energies and adiabatic affinity within 0.05 eV (about 0.5% of an ionisation energy), and in none a value changed by over 0.2 eV or only one search found the ion.", "check_in_a_second_code": "Psi4 1.11 repeated ωB97M-V's single points for 56 small molecules drawn at random, from its own first guess and with no search for the electronic state. Of 99 adiabatic ionisation energies and affinities, 88 agree within 0.02 eV (about 0.2% of an ionisation energy, or 1% of an affinity), and 9 differ by over 0.1 eV. In 8 of those Psi4's total energies are the higher, as they would be if it stopped in a higher state. The median difference is 0.3 meV. ", "doubts": ["Some of these results are doubtful; see the notes after them."], "ionisation": {"vertical_ionisation_energy": {"eV": {"ωB97M-V": 7.24, "PBE0-D3(BJ)": 7.14, "r²SCAN-D4": 6.89, "B2GP-PLYP-D3(BJ)": 7.09}, "agreement": "They agree on its sign, and span 0.35 eV (5% of ωB97M-V's).", "of_which_eV": {"spin–orbit": 0.0}}, "adiabatic_ionisation_energy": {"eV": {"ωB97M-V": 6.52, "PBE0-D3(BJ)": 6.52, "r²SCAN-D4": 6.75, "B2GP-PLYP-D3(BJ)": 6.49}, "agreement": "They agree on its sign, and span 0.26 eV (4% of ωB97M-V's).", "of_which_eV": {"zero-point": 0.0, "spin–orbit": 0.0}}, "the_ion's_relaxation_from_the_neutral's_structure_in_ωB97M-V_eV": -0.72, "the_orbital_that_is_emptied_in_ωB97M-V": {"percent_on": {"C 2p": 70, "Co 3d": 27}, "rms_radius_Å": 2.0, "without_that_electron_it_is_a": "doublet"}}, "attachment": {"vertical_electron_affinity": {"eV": {"ωB97M-V": 0.3, "PBE0-D3(BJ)": 0.29, "r²SCAN-D4": 0.52, "B2GP-PLYP-D3(BJ)": 0.86}, "agreement": "They agree on its sign, and span 0.57 eV (190% of ωB97M-V's).", "of_which_eV": {"spin–orbit": -0.01}}, "adiabatic_electron_affinity": {"eV": {"ωB97M-V": 0.62, "PBE0-D3(BJ)": 0.6, "r²SCAN-D4": 0.88, "B2GP-PLYP-D3(BJ)": 1.29}, "agreement": "They agree on its sign, and span 0.69 eV (111% of ωB97M-V's).", "of_which_eV": {"zero-point": 0.09, "spin–orbit": -0.01}}, "anion's_vertical_detachment_energy": {"eV": {"ωB97M-V": 0.73, "PBE0-D3(BJ)": 0.69, "r²SCAN-D4": 0.9, "B2GP-PLYP-D3(BJ)": 1.39}, "agreement": "They agree on its sign, and span 0.70 eV (96% of ωB97M-V's).", "of_which_eV": {"spin–orbit": -0.01}}, "the_ion's_relaxation_from_the_neutral's_structure_in_ωB97M-V_eV": -0.23, "the_extra_electron's_orbital_in_the_relaxed_anion_in_ωB97M-V": {"percent_on": {"Co 3d": 92, "C 2p": 6}, "rms_radius_Å": 1.0, "without_that_electron_it_is_a": "triplet"}}, "breaking": {"a_threshold_is": "The least energy that an electron has to bring, for two parts at rest in their lowest forms. An ion can appear later than that, since no barrier or rate of breaking is calculated, and attachment happens only at the molecule's resonances, which aren't calculated either. A negative threshold means that the step gives out energy. To break a bond into neutrals or an ion pair, an electron usually has to excite the molecule first, which can take several eV more than the energy given. Only the breaks that are listed were calculated, and another, such as one within a ligand or the loss of H2 or HX, may need less.", "breaks": [{"parts": [{"species": "Co(C2Me2)", "name": "(2-butyne)cobalt", "spins": {"Co(C2Me2)": "quartet", "Co(C2Me2)⁺": "triplet", "Co(C2Me2)⁻": "quintet"}, "in_ωB97M-V_eV": {"adiabatic ionisation energy": 5.57, "adiabatic electron affinity": 0.5}}, {"species": "Cp", "name": "cyclopentadienyl radical", "spins": {"Cp": "doublet", "Cp⁺": "triplet", "Cp⁻": "singlet"}, "in_ωB97M-V_eV": {"adiabatic ionisation energy": 8.32, "adiabatic electron affinity": 1.78}}], "thresholds": [{"bond dissociation energy at 0 K": "CoCp(C2Me2) → Co(C2Me2) + Cp", "eV": {"ωB97M-V": 4.14, "PBE0-D3(BJ)": 4.03, "r²SCAN-D4": 4.13, "B2GP-PLYP-D3(BJ)": 3.81}, "agreement": "They agree on its sign, and span 0.33 eV (8% of ωB97M-V's).", "of_which_eV": {"zero-point": -0.2, "spin–orbit": 0.0}}, {"dissociative ionisation": "e⁻ + CoCp(C2Me2) → Co(C2Me2)⁺ + Cp + 2 e⁻", "eV": {"ωB97M-V": 9.71, "PBE0-D3(BJ)": 9.78, "r²SCAN-D4": 10.09, "B2GP-PLYP-D3(BJ)": 9.41}, "agreement": "They agree on its sign, and span 0.68 eV (7% of ωB97M-V's).", "of_which_eV": {"zero-point": -0.2, "spin–orbit": 0.0}, "dissociation_energy_of_CoCp(C2Me2)⁺_into_these_in_ωB97M-V_eV": 3.19}, {"dissociative ionisation": "e⁻ + CoCp(C2Me2) → Co(C2Me2) + Cp⁺ + 2 e⁻", "eV": {"ωB97M-V": 12.46, "PBE0-D3(BJ)": 12.28, "r²SCAN-D4": 12.33, "B2GP-PLYP-D3(BJ)": 12.0}, "agreement": "They agree on its sign, and span 0.46 eV (4% of ωB97M-V's).", "of_which_eV": {"zero-point": -0.12, "spin–orbit": 0.0}, "dissociation_energy_of_CoCp(C2Me2)⁺_into_these_in_ωB97M-V_eV": 5.94}, {"dissociative attachment": "e⁻ + CoCp(C2Me2) → Co(C2Me2)⁻ + Cp", "eV": {"ωB97M-V": 3.64, "PBE0-D3(BJ)": 3.43, "r²SCAN-D4": 3.48, "B2GP-PLYP-D3(BJ)": 3.66}, "agreement": "They agree on its sign, and span 0.23 eV (6% of ωB97M-V's).", "of_which_eV": {"zero-point": -0.24, "spin–orbit": 0.0}, "dissociation_energy_of_CoCp(C2Me2)⁻_into_these_in_ωB97M-V_eV": 4.26}, {"dissociative attachment": "e⁻ + CoCp(C2Me2) → Co(C2Me2) + Cp⁻", "eV": {"ωB97M-V": 2.36, "PBE0-D3(BJ)": 2.3, "r²SCAN-D4": 2.44, "B2GP-PLYP-D3(BJ)": 1.98}, "agreement": "They agree on its sign, and span 0.46 eV (19% of ωB97M-V's).", "of_which_eV": {"zero-point": -0.2, "spin–orbit": 0.0}, "dissociation_energy_of_CoCp(C2Me2)⁻_into_these_in_ωB97M-V_eV": 2.98}, {"ion pair": "e⁻ + CoCp(C2Me2) → Co(C2Me2)⁺ + Cp⁻ + e⁻", "eV": {"ωB97M-V": 7.93, "PBE0-D3(BJ)": 8.05, "r²SCAN-D4": 8.4, "B2GP-PLYP-D3(BJ)": 7.57}, "agreement": "They agree on its sign, and span 0.83 eV (10% of ωB97M-V's).", "of_which_eV": {"zero-point": -0.19, "spin–orbit": 0.0}}]}, {"parts": [{"species": "CoCp", "name": "(cyclopentadienyl)cobalt", "spins": {"CoCp": "triplet", "CoCp⁺": "quartet", "CoCp⁻": "quartet"}, "in_ωB97M-V_eV": {"adiabatic ionisation energy": 6.74, "adiabatic electron affinity": 0.65}}, {"species": "MeC≡CMe", "name": "2-butyne", "spins": {"MeC≡CMe": "singlet", "MeC≡CMe⁺": "doublet"}, "in_ωB97M-V_eV": {"adiabatic ionisation energy": 9.22}, "notes": ["No form of MeC≡CMe⁻ was found that holds its electron and lies less than 1 eV above MeC≡CMe, in ωB97X-D3(BJ) and without zero-point energy."]}], "thresholds": [{"bond dissociation energy at 0 K": "CoCp(C2Me2) → CoCp + MeC≡CMe", "eV": {"ωB97M-V": 1.9, "PBE0-D3(BJ)": 2.09, "r²SCAN-D4": 2.47, "B2GP-PLYP-D3(BJ)": 1.6}, "agreement": "They agree on its sign, and span 0.87 eV (46% of ωB97M-V's).", "of_which_eV": {"zero-point": -0.13, "spin–orbit": 0.0}}, {"dissociative ionisation": "e⁻ + CoCp(C2Me2) → CoCp⁺ + MeC≡CMe + 2 e⁻", "eV": {"ωB97M-V": 8.64, "PBE0-D3(BJ)": 8.74, "r²SCAN-D4": 9.19, "B2GP-PLYP-D3(BJ)": 8.66}, "agreement": "They agree on its sign, and span 0.55 eV (6% of ωB97M-V's).", "of_which_eV": {"zero-point": -0.07, "spin–orbit": 0.0}, "dissociation_energy_of_CoCp(C2Me2)⁺_into_these_in_ωB97M-V_eV": 2.12}, {"dissociative ionisation": "e⁻ + CoCp(C2Me2) → CoCp + MeC≡CMe⁺ + 2 e⁻", "eV": {"ωB97M-V": 11.12, "PBE0-D3(BJ)": 11.21, "r²SCAN-D4": 11.46, "B2GP-PLYP-D3(BJ)": 10.96}, "agreement": "They agree on its sign, and span 0.50 eV (4% of ωB97M-V's).", "of_which_eV": {"zero-point": -0.23, "spin–orbit": 0.0}, "dissociation_energy_of_CoCp(C2Me2)⁺_into_these_in_ωB97M-V_eV": 4.61}, {"dissociative attachment": "e⁻ + CoCp(C2Me2) → CoCp⁻ + MeC≡CMe", "eV": {"ωB97M-V": 1.25, "PBE0-D3(BJ)": 1.29, "r²SCAN-D4": 1.47, "B2GP-PLYP-D3(BJ)": 0.82}, "agreement": "They agree on its sign, and span 0.65 eV (52% of ωB97M-V's).", "of_which_eV": {"zero-point": -0.18, "spin–orbit": 0.0}, "dissociation_energy_of_CoCp(C2Me2)⁻_into_these_in_ωB97M-V_eV": 1.87}, {"ion pair": "e⁻ + CoCp(C2Me2) → CoCp⁻ + MeC≡CMe⁺ + e⁻", "eV": {"ωB97M-V": 10.47, "PBE0-D3(BJ)": 10.4, "r²SCAN-D4": 10.46, "B2GP-PLYP-D3(BJ)": 10.18}, "agreement": "They agree on its sign, and span 0.29 eV (3% of ωB97M-V's).", "of_which_eV": {"zero-point": -0.29, "spin–orbit": 0.0}}]}], "notes": ["In ωB97M-V the lowest dissociative ionisation here is e⁻ + CoCp(C2Me2) → CoCp⁺ + MeC≡CMe + 2 e⁻, at 8.64 eV. It's the lowest in the other methods too.", "In ωB97M-V the lowest dissociative attachment here is e⁻ + CoCp(C2Me2) → CoCp⁻ + MeC≡CMe, at 1.25 eV. It's the lowest in the other methods too."]}, "structures": [{"species": "CoCp(C2Me2)", "spin": "triplet", "⟨S²⟩_in_ωB97M-V": 2.06, "spins_relaxed": ["singlet", "triplet"], "electronic_energies_of_other_low_spins_over_this_one_eV": {"singlet": {"ωB97M-V": 0.28, "PBE0-D3(BJ)": 0.24, "r²SCAN-D4": -0.04, "B2GP-PLYP-D3(BJ)": -0.3, "note": "This is a mixture of spins (⟨S²⟩ is 0.47 in ωB97M-V), so the pure singlet's gap may differ much."}}, "in_ωB97X-D3(BJ)": {"parts": [{"part": "Co", "count": 1, "Hirshfeld_charge_e": 0.19, "Hirshfeld_spin": 1.94}, {"part": "Cp", "count": 1, "distances_Å": {"Co–C": [2.213, 2.215, 2.252, 2.255, 2.287]}, "Hirshfeld_charge_e": -0.16, "Hirshfeld_spin": 0.13}, {"part": "C2Me2", "count": 1, "distances_Å": {"Co–C": [1.904, 1.904]}, "Hirshfeld_charge_e": -0.03, "Hirshfeld_spin": -0.07}], "angles_degrees": {"C2Me2–Co–Cp": [179]}, "zero_point_energy_eV": 4.673, "atoms_Å": "Co 0.000 0.000 0.000; C -1.705 0.953 1.127; C -1.851 1.323 -0.237; C -2.013 0.135 -1.002; C -1.984 -0.975 -0.106; C -1.794 -0.468 1.212; H -1.563 1.638 1.964; H -1.818 2.339 -0.632; H -2.151 0.084 -2.082; H -2.104 -2.023 -0.379; H -1.745 -1.061 2.126; C 2.218 -0.911 -2.072; C 1.691 -0.381 -0.788; C 1.862 0.083 0.390; C 2.737 0.501 1.516; H 1.905 -0.273 -2.912; H 3.319 -0.961 -2.061; H 1.824 -1.921 -2.265; H 3.801 0.351 1.271; H 2.502 -0.074 2.424; H 2.580 1.565 1.753"}}, {"species": "CoCp(C2Me2)⁺", "spin": "quartet", "⟨S²⟩_in_ωB97M-V": 3.77, "spins_relaxed": ["doublet", "quartet"], "electronic_energies_of_other_low_spins_over_this_one_eV": {"doublet": {"ωB97M-V": 0.43, "PBE0-D3(BJ)": 0.44, "r²SCAN-D4": 0.02, "B2GP-PLYP-D3(BJ)": 0.45, "note": "This is a mixture of spins (⟨S²⟩ is 0.93 in ωB97M-V), so the pure doublet's gap may differ much."}}, "starts_relaxed": {"by the learned potential": 48, "by DFT": 5}, "in_ωB97X-D3(BJ)": {"parts": [{"part": "Co", "count": 1, "Hirshfeld_charge_e": 0.41, "Hirshfeld_spin": 2.52}, {"part": "Cp", "count": 1, "distances_Å": {"Co–C": [2.126, 2.176, 2.177, 2.25, 2.251]}, "Hirshfeld_charge_e": 0.19, "Hirshfeld_spin": 0.4}, {"part": "C2Me2", "count": 1, "distances_Å": {"Co–C": [2.118, 2.193]}, "Hirshfeld_charge_e": 0.39, "Hirshfeld_spin": 0.08}], "angles_degrees": {"C2Me2–Co–Cp": [148]}, "zero_point_energy_eV": 4.675, "atoms_Å": "Co 0.000 0.000 0.000; C -1.164 1.254 1.463; C -1.641 1.425 0.133; C -2.093 0.152 -0.340; C -1.894 -0.801 0.710; C -1.319 -0.117 1.819; H -0.751 2.039 2.098; H -1.670 2.363 -0.423; H -2.551 -0.048 -1.310; H -2.153 -1.860 0.673; H -1.046 -0.568 2.773; C 2.377 -0.769 -1.744; C 2.060 -0.332 -0.366; C 2.036 0.018 0.816; C 2.276 0.402 2.216; H 2.084 -0.008 -2.482; H 3.465 -0.920 -1.816; H 1.880 -1.719 -1.988; H 3.356 0.322 2.415; H 1.742 -0.266 2.906; H 1.961 1.438 2.399"}}, {"species": "CoCp(C2Me2)⁻", "spin": "doublet", "⟨S²⟩_in_ωB97M-V": 0.79, "spins_relaxed": ["doublet", "quartet"], "starts_relaxed": {"by the learned potential": 44, "by DFT": 4}, "in_ωB97X-D3(BJ)": {"parts": [{"part": "Co", "count": 1, "Hirshfeld_charge_e": 0.0, "Hirshfeld_spin": 1.01}, {"part": "Cp", "count": 1, "distances_Å": {"Co–C": [2.147, 2.149, 2.163, 2.165, 2.169]}, "Hirshfeld_charge_e": -0.49, "Hirshfeld_spin": 0.04}, {"part": "C2Me2", "count": 1, "distances_Å": {"Co–C": [1.869, 1.869]}, "Hirshfeld_charge_e": -0.51, "Hirshfeld_spin": -0.05}], "angles_degrees": {"C2Me2–Co–Cp": [180]}, "zero_point_energy_eV": 4.584, "atoms_Å": "Co 0.000 0.000 0.000; C -1.590 0.936 1.102; C -1.742 1.262 -0.278; C -1.900 0.041 -0.999; C -1.901 -1.036 -0.057; C -1.705 -0.483 1.240; H -1.431 1.647 1.915; H -1.694 2.262 -0.711; H -2.023 -0.054 -2.079; H -2.003 -2.096 -0.295; H -1.633 -1.045 2.173; C 2.459 -0.817 -1.979; C 1.646 -0.363 -0.808; C 1.820 0.065 0.420; C 2.937 0.353 1.374; H 2.269 -0.184 -2.865; H 3.551 -0.796 -1.779; H 2.193 -1.848 -2.273; H 3.938 0.152 0.939; H 2.843 -0.257 2.292; H 2.919 1.408 1.701"}}], "notes_on_the_results": {"doubts": ["The methods disagree on the spin of CoCp(C2Me2): the singlet is lower in r²SCAN-D4 and B2GP-PLYP-D3(BJ), by up to 0.30 eV. The relaxed CoCp(C2Me2) is taken as the triplet in every method.", "In the reference determinant of B2GP-PLYP-D3(BJ), CoCp(C2Me2) is a mixture of spins (⟨S²⟩ is 2.43, against 2.00 for a pure triplet), which makes B2GP-PLYP-D3(BJ) less sure.", "In the reference determinant of B2GP-PLYP-D3(BJ), CoCp(C2Me2)⁻ is a mixture of spins (⟨S²⟩ is 1.01, against 0.75 for a pure doublet), which makes B2GP-PLYP-D3(BJ) less sure.", "The doublet of Co(C2Me2) lies too close to its quartet to be sure of its spin.", "The methods disagree on the spin of Co(C2Me2)⁻: the singlet is lower in B2GP-PLYP-D3(BJ), by up to 0.02 eV. The relaxed Co(C2Me2)⁻ is taken as the quintet in every method.", "The methods disagree on the spin of Co(C2Me2)⁻: the triplet is lower in B2GP-PLYP-D3(BJ), by up to 0.13 eV. The relaxed Co(C2Me2)⁻ is taken as the quintet in every method.", "CoCp⁻ keeps 1 imaginary mode, of up to 175i cm⁻¹, which pushing the atoms that way didn't remove.", "In ωB97M-V, CoCp(C2Me2)⁺ at the neutral's structure is a mixture of spins (⟨S²⟩ is 1.08, against 0.75 for a pure doublet), and no energy is corrected for that.", "In the reference determinant of B2GP-PLYP-D3(BJ), CoCp(C2Me2)⁻ at the neutral's structure is a mixture of spins (⟨S²⟩ is 1.23, against 0.75 for a pure doublet), which makes B2GP-PLYP-D3(BJ) less sure.", "In the reference determinant of B2GP-PLYP-D3(BJ), CoCp(C2Me2) at the anion's structure is a mixture of spins (⟨S²⟩ is 2.42, against 2.00 for a pure triplet), which makes B2GP-PLYP-D3(BJ) less sure."]}, "run_times": ["ωB97X-D3(BJ) relaxations of a neutral species, with its vibrations, and its single points in four functionals and with spin–orbit coupling, and its ions at that structure, its Hartree–Fock orbitals and its dipole in small fields, in PySCF, 2 runs (11 to 21 atoms): 3,875 to 4,100 s each on 8 vCPUs (AMD EPYC, Intel Xeon).", "search over the ions' shapes, conformers and spins, with the learned potential OrbMol-v2, 5 runs (10 to 21 atoms): 28 to 181 s each on 4 vCPUs (AMD EPYC).", "ωB97X-D3(BJ) relaxations of a cation, with its vibrations, and its single points in four functionals and with spin–orbit coupling, in PySCF, 2 runs (11 to 21 atoms): 2,150 to 4,059 s each on 8 vCPUs (Intel Xeon).", "ωB97X-D3(BJ) relaxations of an anion, with its vibrations, and its single points in four functionals and with spin–orbit coupling, in PySCF, 2 runs (11 to 21 atoms): 3,631 to 4,052 s each on 8 vCPUs (AMD EPYC, Intel Xeon).", "search over shapes, conformers and spins, with the learned potential OrbMol-v2 (11 atoms): 57 s on 4 vCPUs (AMD EPYC).", "ωB97X-D3(BJ) relaxations of a neutral species, with its vibrations, and its single points in four functionals and with spin–orbit coupling, and its ions at that structure, its Hartree–Fock orbitals and its dipole in small fields, in PySCF, 3 runs (10 to 11 atoms): 196 to 2,135 s each on 4 vCPUs (AMD EPYC).", "ωB97X-D3(BJ) relaxations of a cation, with its vibrations, and its single points in four functionals and with spin–orbit coupling, in PySCF, 3 runs (10 to 11 atoms): 349 to 1,517 s each on 4 vCPUs (AMD EPYC).", "ωB97X-D3(BJ) relaxations of an anion, with its vibrations, and its single points in four functionals and with spin–orbit coupling, in PySCF, 2 runs (10 to 11 atoms): 441 to 3,087 s each on 4 vCPUs (AMD EPYC).", "ωB97X-D3(BJ) relaxations of an anion, in PySCF (10 atoms): 78 s on 4 vCPUs (AMD EPYC)."]}